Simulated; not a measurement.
{"formula": "CaZnOSe", "space_group": "Cmc2_1", "property": "elastic stiffness", "method": {"name": "r²SCAN, from the stresses under strains of about 1% with the atoms relaxed, at 0 K", "program": "dft", "known_error": "In our tests of r²SCAN on semiconductors and insulators without moments, the bulk modulus was typically 6% from the measured one (167 crystals), and the shear modulus 4%, mostly too high (57)."}, "notes": ["The constants are the independent ones, in Voigt's notation, with x along a and y in the plane of a and b.", "The first three moduli are a polycrystal's, as Hill's means of Reuss's and Voigt's bounds, and they give the sound speeds and the Debye temperature. The hydrostatic bulk modulus is a single crystal's, in the limit of zero pressure. The minimum conductivity is Cahill's estimate of what vibrations alone would carry in the same solid fully disordered, at high temperature, and isn't the crystal's.", "An elastically stable crystal can still have unstable vibrations.", "The remaining notes are on the crystal's structure and ground state.", "The gap in r²SCAN is typically 20 to 30% too narrow, by our tests."], "values": {"bulk_modulus_GPa": 69.4, "shear_modulus_GPa": 34.0, "young_modulus_GPa": 87.7, "poisson_ratio": 0.29, "elastically_stable": true, "elastic_constants_GPa": {"C11": 128, "C12": 55.5, "C13": 30.7, "C22": 99.1, "C23": 40.9, "C33": 145, "C44": 29.8, "C55": 26.8, "C66": 37.9}, "density_g_per_cm3": 4.38, "hydrostatic_bulk_modulus_GPa": 69.1, "bulk_modulus_bounds_GPa": [69.1, 69.6], "shear_modulus_bounds_GPa": [32.8, 35.3], "universal_anisotropy_index": 0.39, "bulk_over_shear_modulus": 2.04, "young_moduli_along_x_y_z_GPa": [96.6, 69.5, 128], "linear_compressibilities_along_x_y_z_per_TPa": [4.18, 5.97, 4.32], "longitudinal_sound_speed_km_per_s": 5.12, "transverse_sound_speed_km_per_s": 2.79, "mean_sound_speed_km_per_s": 3.11, "debye_temperature_K": 347, "minimum_lattice_thermal_conductivity_W_per_m_K": 0.84}, "structure": {"cell": {"a": 3.873, "b": 13.333, "c": 5.888}, "sites": [["Ca", "4a", 0, 0.1541, 0], ["Zn", "4a", 0, 0.442, 0.1115], ["O", "4a", 0, 0.4338, 0.4462], ["Se", "4a", 0, 0.1639, 0.4966]], "relaxed_in": "r²SCAN", "starting_structure": "a calculated one from the Open Quantum Materials Database"}, "ground_state": {"method": "r²SCAN", "program": "dft", "energy_above_hull_meV_per_atom": 36, "magnetic_order": "none"}, "run_times": {"this_property": ["r²SCAN relaxation in a fixed cell for the elastic constants, 6 runs (8 atoms, 144 k-points): from 12 s (4 steps) to 33 s (5 steps) on 16 vCPUs (Intel Xeon), summing to 1.9 min."]}}